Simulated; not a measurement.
{"series": "The size of Ti on a site in metals", "what_changes": "the host", "about": "These values are gathered from the members' own records, and the series may have further members that aren't given here. A pair of members is compared in the methods that have both. The methods disagree on it if two put it in opposite orders, each by more than any stated margin, and it's otherwise too close to tell if one is within that margin. Signs are counted likewise. A percentage is null where the mean size is within the margin. Agreement between methods doesn't show that they're right.", "quantities": [{"quantity": "the relaxation volume, in Å³", "methods_and_checks": ["Plane-wave PAW DFT, from supercells' stresses, with each method on its own lattice. On about 4×4×4 k-points the main method (PBEsol, or RPBE in Fe, Co and Ni) missed 63 measured volumes of solutes and vacancies in elemental metals by just over 25% of their mean size on average, with every clear sign right, which narrowly fails a mark that was set beforehand. It was worst in iron and for both vacancies that were checked, whose contractions came out about twice the measured ones. No compound was checked. The series' departures from straight lines depend on the k-mesh, and are unsure."], "members": [{"member": "bcc Fe", "RPBE": 4.4, "PBEsol": 3.7}, {"member": "bcc Mo", "PBEsol": -0.3, "r²SCAN": -0.2}, {"member": "bcc Nb", "r²SCAN": -1.0, "RPBE": -0.9}, {"member": "bcc Ta", "PBEsol": -1.2, "r²SCAN": -1.0, "RPBE": -1.0}, {"member": "bcc W", "PBEsol": -0.7, "r²SCAN": -0.5}, {"member": "fcc Ag", "note": "In this host even 6×6×6 k-points leave a solute's relaxation volume somewhat uncertain."}, {"member": "fcc Al", "r²SCAN": 0.6, "RPBE": -0.6}, {"member": "fcc Au", "PBEsol": -1.3, "RPBE": -1.9}, {"member": "fcc Co", "RPBE": 3.8, "PBEsol": 2.9}, {"member": "fcc Cu", "PBEsol": 4.8, "r²SCAN": 5.2, "RPBE": 5.0}, {"member": "fcc Ir", "PBEsol": 0.2, "RPBE": 0.5}, {"member": "fcc Ni", "RPBE": 3.7, "PBEsol": 3.5}, {"member": "fcc Pt", "PBEsol": -0.8, "RPBE": -0.8}, {"member": "fcc Rh", "PBEsol": 1.0, "RPBE": 1.2}, {"member": "hcp Co", "RPBE": 3.7, "PBEsol": 3.1}, {"member": "hcp Ru", "PBEsol": 1.6, "r²SCAN": 1.8, "RPBE": 1.9}]}]}